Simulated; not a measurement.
{"formula": "CaHg2Br6", "space_group": "C2/c", "property": "Bader charges", "method": {"name": "r²SCAN+rVV10, with Bader's analysis of the density", "program": "our DFT code", "known_error": "In our tests on over 100 crystals, our DFT code's and VASP's mean charges of an element differed by 0.01 e in the median, and by about 0.3 e at most, in perchlorates, where our DFT code's match a calculation with all the electrons."}, "notes": ["Sites are numbered by element in the order of the structure's list, and are given only where an element's atoms differ by 0.05 e or more.", "A Bader charge is not an oxidation state: in a salt it's usually smaller, and in an alloy it also counts how the atoms share the space.", "Our own script averages the atoms' charges, and gives any maximum of the density on a bond between two like atoms of a non-metal or metalloid to those atoms.", "The values leave out spin–orbit coupling.", "The remaining notes are on the crystal's structure and ground state.", "The gap of a halide in r²SCAN+rVV10 is typically 25 to 35% too narrow, by our tests.", "With spin–orbit coupling a gap in r²SCAN+rVV10 is usually too narrow, so it needn't be nearer the real one than the gap without."], "structure": {"cell": {"a": 13.224, "b": 12.247, "c": 7.296, "beta": 99.97}, "sites": [["Ca", "4e", 0, 0.0945, 0.25], ["Hg", "8f", 0.1679, 0.4141, 0.3154], ["Br", "8f", 0.119, 0.0822, 0.622], ["Br", "8f", 0.1257, 0.2474, 0.0997], ["Br", "8f", 0.1191, 0.3981, 0.6462]], "relaxed_in": "r²SCAN+rVV10", "starting_structure": "a calculated one from the Alexandria database"}, "values": {"mean_charges_e": {"Ca": 1.56, "Hg": 0.71, "Br": -0.5}, "charges_of_unlike_sites_e": {"Br1": -0.66, "Br2": -0.51, "Br3": -0.32}, "mean_basin_volumes_Å3": {"Ca": 13.8, "Hg": 26.0, "Br": 37.5}}, "ground_state": {"method": "r²SCAN+rVV10", "program": "our DFT code", "energy_above_hull_meV_per_atom": 50, "magnetic_order": "none"}, "run_times": {"this_property": ["Our DFT code, r²SCAN+rVV10 single point with Bader charges (18 atoms, 75 k-points): 19 s on 16 vCPUs (Intel Xeon)."]}}